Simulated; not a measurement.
{"formula": "CaSc2Ga9", "space_group": "P4/mmm", "property": "electric field gradients and quadrupole couplings", "method": {"name": "r²SCAN", "program": "dft", "known_error": "In our tests on 74 crystals, 83 quadrupole couplings of various elements lay typically 10% from the measured ones, and within 25% four times in five, though small ones can be far off."}, "notes": ["The gradients are for atoms at rest. Vzz is the tensor's principal value of largest size. A coupling is the size of eQVzz/h, for the isotope's tabulated quadrupole moment Q (Stone, IAEA, INDC(NDS)-0833, 2021). A site's number counts its element's sites in the structure's order."], "caution": "Some of these results are doubtful; see the notes after them.", "structure": {"cell": {"a": 4.142, "c": 12.459}, "sites": [["Ca", "1a", 0, 0, 0], ["Sc", "2g", 0, 0, 0.3405], ["Ga", "1c", 0.5, 0.5, 0], ["Ga", "2e", 0, 0.5, 0.5], ["Ga", "2h", 0.5, 0.5, 0.3349], ["Ga", "4i", 0, 0.5, 0.1758]], "relaxed_in": "r²SCAN", "starting_structure": "a calculated one from the Alexandria database"}, "values": {"sites": {"Ca": {"Vzz_1e21_V_per_m2": 1.01, "asymmetry": 0.0, "isotope": "43Ca", "quadrupole_coupling_size_MHz": 0.998, "highest_NQR_line_MHz": 0.214}, "Sc": {"Vzz_1e21_V_per_m2": -0.68, "asymmetry": 0.0, "isotope": "45Sc", "quadrupole_coupling_size_MHz": 3.64, "highest_NQR_line_MHz": 0.779}, "Ga1": {"Vzz_1e21_V_per_m2": 4.16, "asymmetry": 0.0, "Vzz_axis": "along c", "isotope": "69Ga", "quadrupole_coupling_size_MHz": 17.2, "highest_NQR_line_MHz": 8.59}, "Ga2": {"Vzz_1e21_V_per_m2": 7.01, "asymmetry": 0.13, "Vzz_axis": "at right angles to c", "isotope": "69Ga", "quadrupole_coupling_size_MHz": 29.0, "highest_NQR_line_MHz": 14.5}, "Ga3": {"Vzz_1e21_V_per_m2": 6.03, "asymmetry": 0.0, "Vzz_axis": "along c", "isotope": "69Ga", "quadrupole_coupling_size_MHz": 25.0, "highest_NQR_line_MHz": 12.5}, "Ga4": {"Vzz_1e21_V_per_m2": 5.32, "asymmetry": 0.15, "Vzz_axis": "at right angles to c", "isotope": "69Ga", "quadrupole_coupling_size_MHz": 22.0, "highest_NQR_line_MHz": 11.0}}}, "ground_state": {"method": "r²SCAN", "program": "dft", "energy_above_hull_meV_per_atom": 71, "magnetic_order": "none"}, "notes_on_the_results": {"notes": ["By Löwdin's projections, Ga2's p orbital along the axis of Vzz holds 0.59 electrons, and the two across it 0.77 each on average; Ga3's p orbital along the axis of Vzz holds 0.60 electrons, and the two across it 0.76 each on average; Ga4's p orbital along the axis of Vzz holds 0.58 electrons, and the two across it 0.73 each on average. These counts move charge from anions to cations, so they compare only between sites with like neighbours, and to about 0.03 electron. In our tests an imbalance of under 0.2 electron followed the gradient poorly.", "At Ca and Sc, a coarser mesh of k-points may change the gradient by up to a quarter, or by 0.04 × 10²¹ V/m² where it is small."]}, "run_times": {"this_property": ["r²SCAN single point with electric field gradients (12 atoms, 864 k-points): 14 s on 16 vCPUs (AMD EPYC).", "r²SCAN single point with electric field gradients (12 atoms, 432 k-points): 23 s on 4 vCPUs (AMD EPYC).", "r²SCAN single point (12 atoms, 432 k-points): 30 s on 4 vCPUs (AMD EPYC).", "Together these used 7.3 vCPU-minutes."]}}